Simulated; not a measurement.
{"formula": "PbMnPa2O8", "space_group": "Cmmm", "property": "effective masses", "method": {"name": "r²SCAN without spin–orbit coupling or phonons, as the bare bands' conductivity masses, averaged over each edge's carriers at 300 K", "program": "The DFT code and BoltzTraP2 26.3.1", "known_error": "We have no test on magnets or on f bands, whose masses depend strongly on the functional."}, "notes": ["A carrier's mass is the harmonic mean over directions.", "The distance to the next band is the least at one k-point, among the states within 0.1 eV of the edge.", "The moments are held in their order, which a real crystal may have lost at 300 K. Another order, even of nearly the same energy, can halve or double a heavy mass.", "Values are capped at 50 mₑ. A heavier mass is only rough, and the interpolation's noise can make it far too light.", "In reality an actinide's 5f bands are much changed by spin–orbit coupling and by correlation, which are left out, so the figures for any edge that is made of them are only a rough guide.", "The remaining notes are on the crystal's structure and ground state.", "Few compounds of Pa have been made, so a missing competing phase is likelier than usual.", "r²SCAN can choose the wrong magnetic order, or give one to a crystal that really has none."], "caution": "Some of these results are doubtful; see the notes after them.", "values": {"electron_mass_mₑ": 2.2, "electron_masses_by_direction_mₑ": {"along c": 1.8, "along b": 2.5, "along a": 2.6}, "electron_density_of_states_mass_mₑ": 2.0, "effective_density_of_conduction_states_at_300_K_per_cm3": 7e+19, "distance_to_the_next_conduction_band_of_its_spin_eV": 0.84, "hole_mass_mₑ": 0.86, "hole_masses_by_direction_mₑ": {"along c": 0.45, "along b": 0.79, "along a": "over 50"}, "hole_density_of_states_mass_mₑ": 2.0, "effective_density_of_valence_states_at_300_K_per_cm3": 7.2e+19, "distance_to_the_next_valence_band_of_its_spin_eV": 0.14}, "structure": {"cell": {"a": 6.931, "b": 7.311, "c": 6.936}, "sites": [["Pb", "2a", 0, 0, 0], ["Mn", "2d", 0, 0, 0.5], ["Pa", "4l", 0, 0.5, 0.2582], ["O", "4i", 0, 0.3219, 0], ["O", "4j", 0, 0.3186, 0.5], ["O", "8o", 0.187, 0, 0.2913]], "relaxed_in": "r²SCAN", "starting_structure": "a calculated one from the Alexandria database"}, "ground_state": {"method": "r²SCAN", "program": "dft", "energy_above_hull_meV_per_atom": 208, "magnetic_order": "antiferromagnetic"}, "notes_on_the_results": {"notes": ["Holes: 0.45 mₑ along c, 0.79 along b and 310 along a, with a harmonic mean of 0.86. Their density-of-states mass, with all bands and valleys, is 2.03 mₑ. At the edge's own wavevector, the next band of its spin lies 0.39 eV lower. Among the states within 0.1 eV of the edge, that vertical distance falls to about 0.14 eV.", "The gap of these bands, 0.12 eV, is well under HSE06's, 0.60, but HSE06 can overstate the gaps of such compounds, so either may be the nearer.", "The real crystal may be a metal, without these band edges.", "The magnetic cell is twice as large as the crystal's primitive cell. That folds the bands, so the next band can be the same one, brought from another wavevector.", "The remaining notes are on the crystal's structure and ground state.", "Without a U, the gap in r²SCAN of a compound with moments on an open d shell can be several times too narrow."]}, "run_times": {"this_property": ["r²SCAN single point with band energies, 6 runs (24 atoms, 250 k-points, spin-polarised): from 46 s (bands at 36 k-points) to 2.5 min (bands at 320 k-points) on 16 vCPUs (Intel Xeon), summing to 9.3 min.", "BoltzTraP2, band interpolation and Boltzmann transport (24 atoms, 6 bands, 607 irreducible k-points): 16 s on 4 vCPUs (AMD EPYC).", "Together these used 2.5 vCPU-hours."]}}